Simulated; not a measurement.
{"material": "Zr₂Pd on Ge(110)", "family": "metallic compounds on silicon and germanium", "design": {"semiconductor": "Ge", "face": "(110)", "contact": "Zr2Pd"}, "name": "Zr₂Pd on Ge(110)", "semiconductor": "Ge", "semiconductor_face": "(110)", "contact": "Zr2Pd", "contact_structure": "relaxed from COD 1522408", "contact_space_group": "I4/mmm", "spin": "none, so any magnetic order is left out", "terminating_element": null, "segregated_element": null, "method": "Periodic cells of alternating semiconductor and contact, each with two interfaces and its own orientation of the contact, which takes the strain. The learned potential PET-MAD chose each cell's endings and arrangement. Our DFT code then relaxed all but the semiconductor's middle in r²SCAN (PAW, 480 eV). A barrier joins r²SCAN's Fermi level to the bulk's HSE06 band edges through the electrostatic potential in that middle, with spin–orbit coupling in the valence edge. It and the interface energy are means of the cell's two interfaces. The interface energy is against the bulk semiconductor and the strained contact, whose strain energy is the learned potential's, at the chemical potentials given, which are in the middle of any range that is left free, and against the pure element for any added atoms. That with no reservoir has each cell at the potentials that favour it least, of those that the two crystals allow. A relaxation has settled once its forces are under 0.12 eV/Å and the next step promises under 0.03 eV, or once they are under 0.35 eV/Å and two steps have gained under 0.03 eV.", "check_against_measurements": {"summary": "This method failed its comparison with measurements on such contacts. Against published barriers of 12 compound contacts on Si and Ge, half of them sputtered nitrides and most with one reading, it was 0.30 eV off (root mean square). The difference between two contacts was 0.36 eV off, which is worse than the 0.26 eV of predicting none, and had the right sign in only 7 of 18 pairs that differ by 0.2 eV or more. Three of the nitrides, including the worst miss, had an amorphous layer at the interface, which the calculation lacks, but it fails without them too. SiGe and interface energies are unchecked. So these values are this method's, and aren't known to be a real contact's.", "properties": {}}, "known_limit": "In the comparison with measurements, six of the seven contacts on Ge whose electron barriers were calculated under 0.35 eV measure 0.49 to 0.60 eV. So a low calculated electron barrier on Ge, or a high one for holes, is probably not a real contact's.", "notes": ["every interface is clean and at 0 K; the search lets the outer 3 to 4 Å of each crystal mix, which for a reactive metal can take up most or all of the contact, as that may be only 11 Å thick", "the search is short and can miss the lowest arrangement, and the barriers have no image lowering or band bending", "the k-mesh is shifted to leave out the zone's centre, so states at a band's very edge aren't sampled; a negative barrier means that the Fermi level lies in the band, and its size is rough", "VASP supplied the band edges' small steps from the k-mesh to the true extrema, and the spin–orbit shift"], "caution": "Some of these results are doubtful; see the notes after them.", "electron_barrier_eV": 0.55, "hole_barrier_eV": 0.11, "hse06_band_gap_eV": 0.65, "interface_energy_J_per_m2": -0.16, "interface_energy_with_no_reservoir_J_per_m2": -0.15, "values_are": "means over the cells", "cells_without_a_result": 0, "barrier_standard_error_eV": 0.08, "barrier_standard_error_is": "from the 0.14 eV by which such a contact's cells usually scatter", "chemical_potentials_against_the_elements_eV": {"Ge": 0.0, "Zr": -0.38, "Pd": -0.75}, "cells": [{"contact_face": "(001)", "contact_strains_percent": [6.6, -3.9], "area_angstrom2": 91.1, "formula": "Ge102Pd24Zr48", "electron_barrier_eV": 0.63, "hole_barrier_eV": 0.02, "interface_energy_J_per_m2": -0.3, "k_mesh": [4, 2, 1], "largest_force_eV_per_angstrom": 0.089, "relaxation_settled": true, "thickest_mixed_layer_angstrom": 5.9, "contact_atoms": 72, "contact_atoms_over_3.6_angstrom_from_the_semiconductors": 24, "structure_from_the_learned_potential": {"lattice_angstrom": [[4.013, 5.676, 0.0], [-12.04, 5.676, 0.0], [-2.992, 0.44, 40.394]], "species": ["Pd", "Pd", "Pd", "Pd", "Pd", "Ge", "Pd", "Ge", "Zr", "Zr", "Ge", "Ge", "Pd", "Pd", "Ge", "Zr", "Zr", "Zr", "Zr", "Ge", "Ge", "Ge", "Ge", "Ge", "Zr", "Zr", "Ge", "Ge", "Ge", "Ge", "Ge", "Ge", "Ge", "Ge", "Ge", "Ge", "Ge", "Ge", "Ge", "Ge", "Ge", "Ge", "Ge", "Ge", "Ge", "Ge", "Ge", "Ge", "Ge", "Ge", "Ge", "Ge", "Ge", "Ge", "Ge", "Ge", "Ge", "Ge", "Ge", "Ge", "Ge", "Ge", "Ge", "Ge", "Ge", "Ge", "Ge", "Ge", "Ge", "Ge", "Ge", "Ge", "Ge", "Ge", "Ge", "Ge", "Ge", "Ge", "Ge", "Ge", "Ge", "Ge", "Ge", "Ge", "Ge", "Ge", "Ge", "Ge", "Ge", "Ge", "Ge", "Ge", "Ge", "Ge", "Ge", "Ge", "Ge", "Ge", "Ge", "Ge", "Ge", "Ge", "Ge", "Zr", "Ge", "Ge", "Ge", "Ge", "Ge", "Ge", "Ge", "Ge", "Zr", "Zr", "Zr", "Ge", "Zr", "Zr", "Ge", "Zr", "Zr", "Pd", "Ge", "Ge", "Pd", "Pd", "Ge", "Pd", "Pd", "Pd", "Pd", "Ge", "Ge", "Pd", "Zr", "Zr", "Zr", "Zr", "Zr", "Zr", "Zr", "Zr", "Zr", "Zr", "Zr", "Zr", "Zr", "Zr", "Zr", "Zr", "Pd", "Pd", "Pd", "Pd", "Pd", "Pd", "Pd", "Pd", "Zr", "Zr", "Zr", "Zr", "Zr", "Zr", "Zr", "Zr", "Zr", "Zr", "Zr", "Zr", "Zr", "Zr", "Zr", "Zr"], "cartesian_positions_angstrom": [[-1.592, 4.242, -15.237], [-6.74, 8.94, -15.332], [-5.977, 3.921, -15.172], [0.783, 2.22, -15.135], [-3.876, 5.848, -14.741], [2.414, 6.205, -14.618], [-9.108, 9.475, -14.237], [-5.704, 7.218, -13.978], [-8.554, 6.66, -14.052], [-3.747, 2.2, -13.829], [-11.079, 5.491, -13.945], [-2.572, 7.78, -13.54], [-4.46, 9.579, -13.729], [0.499, 4.746, -13.416], [-0.976, 2.637, -13.176], [-2.152, 5.209, -12.65], [-6.042, 4.941, -12.522], [-6.817, 9.129, -12.178], [2.749, 5.697, -11.906], [-9.606, 8.491, -11.992], [-3.915, 3.629, -11.447], [-7.866, 6.67, -11.31], [-8.195, 3.7, -11.23], [0.032, 5.631, -10.988], [-1.883, 7.705, -10.742], [0.086, 2.87, -10.523], [-5.597, 7.387, -10.25], [-3.719, 5.73, -10.105], [-2.602, 1.914, -10.245], [-11.382, 5.568, -10.094], [-9.166, 6.197, -9.353], [0.0, 4.33, -8.197], [2.116, 2.697, -8.172], [-7.994, 9.932, -8.082], [-4.06, 4.331, -8.027], [-8.068, 4.298, -8.017], [-6.028, 2.806, -8.111], [-5.999, 8.474, -8.007], [-2.067, 2.88, -7.994], [-6.02, 7.095, -6.02], [-2.007, 7.095, -6.02], [-10.033, 7.095, -6.02], [-2.007, 1.419, -6.02], [-8.027, 5.676, -6.02], [-4.013, 5.676, -6.02], [0.0, 0.0, -6.02], [0.0, 5.676, -6.02], [-8.027, 4.257, -4.013], [-4.013, 4.257, -4.013], [-8.027, 9.932, -4.013], [0.0, 4.257, -4.013], [-6.02, 8.514, -4.013], [-6.02, 2.838, -4.013], [2.007, 2.838, -4.013], [-2.007, 2.838, -4.013], [-6.02, 7.095, -2.007], [-2.007, 7.095, -2.007], [-10.033, 7.095, -2.007], [-2.007, 1.419, -2.007], [-8.027, 5.676, -2.007], [-4.013, 5.676, -2.007], [0.0, 0.0, -2.007], [0.0, 5.676, -2.007], [-8.027, 4.257, 0.0], [-4.013, 4.257, 0.0], [-8.027, 9.932, 0.0], [0.0, 4.257, 0.0], [-6.02, 8.514, 0.0], [-6.02, 2.838, 0.0], [2.007, 2.838, 0.0], [-2.007, 2.838, 0.0], [-6.02, 7.095, 2.007], [-2.007, 7.095, 2.007], [-10.033, 7.095, 2.007], [-2.007, 1.419, 2.007], [-8.027, 5.676, 2.007], [-4.013, 5.676, 2.007], [0.0, 0.0, 2.007], [0.0, 5.676, 2.007], [-8.027, 4.257, 4.013], [-4.013, 4.257, 4.013], [-8.027, 9.932, 4.013], [0.0, 4.257, 4.013], [-6.02, 8.514, 4.013], [-6.02, 2.838, 4.013], [2.007, 2.838, 4.013], [-2.007, 2.838, 4.013], [-6.02, 7.095, 6.02], [-2.007, 7.095, 6.02], [-10.033, 7.095, 6.02], [-2.007, 1.419, 6.02], [-8.027, 5.676, 6.02], [-4.013, 5.676, 6.02], [0.0, 0.0, 6.02], [0.0, 5.676, 6.02], [-8.071, 4.234, 8.011], [2.091, 2.912, 7.96], [-6.085, 8.413, 8.021], [-1.938, 2.922, 7.995], [-3.838, 4.493, 8.166], [-5.789, 3.066, 7.937], [0.045, 4.346, 8.099], [-7.984, 10.087, 8.252], [-3.408, 7.201, 9.265], [-10.1, 7.199, 9.967], [-8.968, 4.988, 10.173], [-5.973, 6.861, 10.057], [-1.264, 5.504, 10.077], [-2.352, 2.822, 10.466], [-7.918, 8.314, 10.919], [1.15, 4.937, 10.992], [-2.525, 9.164, 10.961], [-4.226, 4.885, 11.14], [-7.914, 11.016, 10.996], [-5.087, 8.691, 12.132], [-2.683, 6.883, 12.244], [-7.339, 5.997, 12.362], [1.722, 2.586, 12.509], [-0.912, 1.772, 12.451], [0.052, 7.458, 12.377], [-1.08, 4.449, 12.723], [1.852, 5.449, 13.38], [-7.764, 9.414, 13.272], [-9.917, 5.623, 13.302], [-6.076, 3.685, 13.443], [-4.682, 6.394, 13.837], [-3.668, 4.147, 13.866], [-4.781, 9.622, 14.808], [0.279, 0.828, 14.75], [-2.089, 2.36, 14.674], [-7.041, 7.496, 14.717], [-2.845, 7.834, 15.161], [-0.125, 5.777, 14.974], [2.554, 3.482, 15.097], [-5.013, 7.437, 16.58], [-7.231, 9.692, 16.366], [2.226, 5.944, 16.446], [-0.34, 8.239, 16.231], [-6.642, 4.862, 16.108], [-9.308, 6.681, 16.107], [0.123, 3.177, 16.203], [-2.56, 5.255, 16.17], [-2.576, 7.828, 18.238], [-4.984, 10.025, 18.289], [0.519, 0.758, 18.337], [-2.114, 2.772, 18.298], [-4.665, 5.0, 18.442], [-7.217, 7.097, 18.424], [2.428, 3.473, 18.304], [-0.16, 5.675, 18.17], [-0.412, 8.272, 20.001], [-6.903, 4.48, 20.143], [-9.303, 6.519, 20.198], [0.158, 3.335, 19.948], [-2.319, 5.166, 19.882], [-4.888, 7.643, 19.872], [-7.283, 9.675, 19.93], [2.176, 5.831, 19.923], [-2.694, 7.662, 21.612], [-5.152, 9.829, 21.794], [0.397, 0.661, 21.647], [-2.096, 2.816, 21.602], [-4.552, 5.009, 21.715], [-7.017, 7.069, 21.763], [2.498, 3.481, 21.666], [-0.128, 5.699, 21.515], [-0.429, 8.143, 23.505], [-6.832, 4.468, 23.59], [-9.369, 6.707, 23.736], [0.128, 3.131, 23.53], [-2.192, 5.294, 23.897], [-4.79, 7.345, 23.979], [-7.339, 9.535, 23.846], [2.066, 6.047, 23.602]]}, "structure_relaxed_in_r2scan": {"lattice_angstrom": [[4.013, 5.676, 0.0], [-12.04, 5.676, 0.0], [-2.953, 0.381, 40.393]], "species": ["Pd", "Pd", "Pd", "Pd", "Pd", "Ge", "Pd", "Ge", "Zr", "Zr", "Ge", "Ge", "Pd", "Pd", "Ge", "Zr", "Zr", "Zr", "Zr", "Ge", "Ge", "Ge", "Ge", "Ge", "Zr", "Zr", "Ge", "Ge", "Ge", "Ge", "Ge", "Ge", "Ge", "Ge", "Ge", "Ge", "Ge", "Ge", "Ge", "Ge", "Ge", "Ge", "Ge", "Ge", "Ge", "Ge", "Ge", "Ge", "Ge", "Ge", "Ge", "Ge", "Ge", "Ge", "Ge", "Ge", "Ge", "Ge", "Ge", "Ge", "Ge", "Ge", "Ge", "Ge", "Ge", "Ge", "Ge", "Ge", "Ge", "Ge", "Ge", "Ge", "Ge", "Ge", "Ge", "Ge", "Ge", "Ge", "Ge", "Ge", "Ge", "Ge", "Ge", "Ge", "Ge", "Ge", "Ge", "Ge", "Ge", "Ge", "Ge", "Ge", "Ge", "Ge", "Ge", "Ge", "Ge", "Ge", "Ge", "Ge", "Ge", "Ge", "Ge", "Zr", "Ge", "Ge", "Ge", "Ge", "Ge", "Ge", "Ge", "Ge", "Zr", "Zr", "Zr", "Ge", "Zr", "Zr", "Ge", "Zr", "Zr", "Pd", "Ge", "Ge", "Pd", "Pd", "Ge", "Pd", "Pd", "Pd", "Pd", "Ge", "Ge", "Pd", "Zr", "Zr", "Zr", "Zr", "Zr", "Zr", "Zr", "Zr", "Zr", "Zr", "Zr", "Zr", "Zr", "Zr", "Zr", "Zr", "Pd", "Pd", "Pd", "Pd", "Pd", "Pd", "Pd", "Pd", "Zr", "Zr", "Zr", "Zr", "Zr", "Zr", "Zr", "Zr", "Zr", "Zr", "Zr", "Zr", "Zr", "Zr", "Zr", "Zr"], "cartesian_positions_angstrom": [[-1.579, 4.27, -15.291], [-6.734, 8.918, -15.362], [-6.035, 3.947, -15.202], [0.777, 2.293, -15.283], [-3.877, 5.766, -14.682], [2.331, 6.216, -14.603], [-9.085, 9.476, -14.261], [-5.68, 7.187, -13.975], [-8.56, 6.636, -14.068], [-3.777, 2.325, -13.93], [-11.133, 5.552, -13.937], [-2.588, 7.763, -13.496], [-4.465, 9.549, -13.771], [0.497, 4.726, -13.465], [-0.969, 2.613, -13.169], [-2.116, 5.17, -12.636], [-6.106, 4.936, -12.476], [-6.813, 9.143, -12.213], [2.734, 5.675, -11.894], [-9.6, 8.516, -11.992], [-3.912, 3.61, -11.463], [-7.86, 6.728, -11.285], [-8.152, 3.509, -11.284], [0.037, 5.522, -10.951], [-1.825, 7.611, -10.724], [0.099, 2.79, -10.485], [-5.59, 7.36, -10.208], [-3.728, 5.682, -10.095], [-2.664, 1.852, -10.22], [-11.367, 5.51, -10.109], [-9.174, 6.196, -9.347], [0.005, 4.275, -8.18], [2.126, 2.659, -8.178], [-8.008, 9.918, -8.07], [-4.069, 4.32, -8.014], [-8.071, 4.317, -8.002], [-6.056, 2.824, -8.127], [-5.99, 8.494, -7.993], [-2.084, 2.86, -7.998], [-6.02, 7.095, -6.02], [-2.007, 7.095, -6.02], [-10.033, 7.095, -6.02], [-2.007, 1.419, -6.02], [-8.027, 5.676, -6.02], [-4.013, 5.676, -6.02], [0.0, 0.0, -6.02], [0.0, 5.676, -6.02], [-8.027, 4.257, -4.013], [-4.013, 4.257, -4.013], [-8.027, 9.932, -4.013], [0.0, 4.257, -4.013], [-6.02, 8.514, -4.013], [-6.02, 2.838, -4.013], [2.007, 2.838, -4.013], [-2.007, 2.838, -4.013], [-6.02, 7.095, -2.007], [-2.007, 7.095, -2.007], [-10.033, 7.095, -2.007], [-2.007, 1.419, -2.007], [-8.027, 5.676, -2.007], [-4.013, 5.676, -2.007], [0.0, 0.0, -2.007], [0.0, 5.676, -2.007], [-8.027, 4.257, 0.0], [-4.013, 4.257, 0.0], [-8.027, 9.932, 0.0], [0.0, 4.257, 0.0], [-6.02, 8.514, 0.0], [-6.02, 2.838, 0.0], [2.007, 2.838, 0.0], [-2.007, 2.838, 0.0], [-6.02, 7.095, 2.007], [-2.007, 7.095, 2.007], [-10.033, 7.095, 2.007], [-2.007, 1.419, 2.007], [-8.027, 5.676, 2.007], [-4.013, 5.676, 2.007], [0.0, 0.0, 2.007], [0.0, 5.676, 2.007], [-8.027, 4.257, 4.013], [-4.013, 4.257, 4.013], [-8.027, 9.932, 4.013], [0.0, 4.257, 4.013], [-6.02, 8.514, 4.013], [-6.02, 2.838, 4.013], [2.007, 2.838, 4.013], [-2.007, 2.838, 4.013], [-6.02, 7.095, 6.02], [-2.007, 7.095, 6.02], [-10.033, 7.095, 6.02], [-2.007, 1.419, 6.02], [-8.027, 5.676, 6.02], [-4.013, 5.676, 6.02], [0.0, 0.0, 6.02], [0.0, 5.676, 6.02], [-8.066, 4.229, 8.008], [2.091, 2.931, 7.937], [-6.09, 8.418, 8.013], [-1.956, 2.903, 7.996], [-3.845, 4.489, 8.164], [-5.784, 3.054, 7.989], [0.028, 4.313, 8.048], [-7.984, 10.099, 8.24], [-3.446, 7.192, 9.214], [-10.049, 7.248, 9.956], [-8.981, 5.003, 10.166], [-5.98, 6.897, 10.094], [-1.179, 5.545, 9.995], [-2.375, 2.832, 10.465], [-7.931, 8.291, 10.969], [1.154, 4.989, 10.991], [-2.548, 9.149, 10.945], [-4.256, 4.896, 11.114], [-7.879, 11.016, 10.937], [-5.124, 8.739, 12.111], [-2.687, 6.856, 12.17], [-7.33, 5.956, 12.414], [1.709, 2.6, 12.508], [-0.914, 1.746, 12.434], [0.043, 7.467, 12.391], [-1.126, 4.424, 12.706], [1.847, 5.452, 13.396], [-7.798, 9.508, 13.278], [-9.919, 5.641, 13.304], [-6.073, 3.577, 13.404], [-4.721, 6.41, 13.776], [-3.711, 4.156, 13.875], [-4.742, 9.651, 14.844], [0.276, 0.806, 14.821], [-2.076, 2.37, 14.691], [-7.006, 7.573, 14.684], [-2.847, 7.816, 15.156], [-0.156, 5.719, 14.946], [2.544, 3.481, 15.113], [-4.962, 7.44, 16.626], [-7.222, 9.686, 16.4], [2.203, 5.946, 16.469], [-0.334, 8.203, 16.244], [-6.493, 4.896, 15.999], [-9.262, 6.691, 16.115], [0.107, 3.134, 16.266], [-2.612, 5.203, 16.181], [-2.533, 7.847, 18.279], [-4.884, 10.062, 18.255], [0.556, 0.762, 18.332], [-2.138, 2.739, 18.33], [-4.688, 4.984, 18.463], [-7.191, 7.096, 18.428], [2.433, 3.445, 18.3], [-0.182, 5.651, 18.203], [-0.376, 8.304, 20.081], [-6.901, 4.476, 20.216], [-9.305, 6.446, 20.227], [0.162, 3.283, 19.939], [-2.345, 5.098, 19.922], [-4.852, 7.663, 19.861], [-7.238, 9.69, 19.855], [2.163, 5.807, 19.887], [-2.709, 7.647, 21.619], [-5.175, 9.783, 21.786], [0.372, 0.612, 21.622], [-2.075, 2.788, 21.643], [-4.517, 5.018, 21.715], [-6.999, 7.051, 21.748], [2.508, 3.422, 21.644], [-0.112, 5.663, 21.501], [-0.434, 8.121, 23.502], [-6.84, 4.48, 23.565], [-9.378, 6.647, 23.712], [0.148, 3.089, 23.534], [-2.167, 5.277, 23.851], [-4.799, 7.328, 23.993], [-7.344, 9.496, 23.805], [2.057, 5.978, 23.602]]}}, {"contact_face": "(001)", "contact_strains_percent": [4.3, -1.7], "area_angstrom2": 68.3, "formula": "Ge76Pd19Zr39", "electron_barrier_eV": 0.53, "hole_barrier_eV": 0.13, "interface_energy_J_per_m2": -0.07, "depth_of_the_deepest_atom_whose_bonding_differs_from_the_bulks_angstrom": 4.2, "k_mesh": [4, 4, 1], "largest_force_eV_per_angstrom": 0.045, "relaxation_settled": true, "thickest_mixed_layer_angstrom": 3.6, "contact_atoms": 58, "contact_atoms_over_3.6_angstrom_from_the_semiconductors": 33, "structure_from_the_learned_potential": {"lattice_angstrom": [[4.013, 5.676, 0.0], [-8.027, 5.676, 0.0], [3.553, -0.941, 41.745]], "species": ["Pd", "Pd", "Pd", "Pd", "Pd", "Pd", "Zr", "Zr", "Zr", "Zr", "Zr", "Zr", "Ge", "Ge", "Ge", "Ge", "Ge", "Ge", "Zr", "Zr", "Ge", "Ge", "Ge", "Ge", "Ge", "Ge", "Ge", "Ge", "Ge", "Ge", "Ge", "Ge", "Ge", "Ge", "Ge", "Ge", "Ge", "Ge", "Ge", "Ge", "Ge", "Ge", "Ge", "Ge", "Ge", "Ge", "Ge", "Ge", "Ge", "Ge", "Ge", "Ge", "Ge", "Ge", "Ge", "Ge", "Ge", "Ge", "Ge", "Ge", "Ge", "Ge", "Ge", "Ge", "Ge", "Ge", "Ge", "Ge", "Ge", "Ge", "Ge", "Ge", "Ge", "Ge", "Ge", "Ge", "Ge", "Ge", "Ge", "Ge", "Ge", "Ge", "Zr", "Ge", "Pd", "Zr", "Ge", "Ge", "Ge", "Ge", "Ge", "Ge", "Zr", "Zr", "Zr", "Zr", "Zr", "Ge", "Pd", "Pd", "Pd", "Pd", "Pd", "Pd", "Zr", "Zr", "Zr", "Zr", "Zr", "Zr", "Zr", "Zr", "Zr", "Zr", "Zr", "Zr", "Pd", "Pd", "Pd", "Pd", "Pd", "Pd", "Zr", "Zr", "Zr", "Zr", "Zr", "Zr", "Zr", "Zr", "Zr", "Zr", "Zr", "Zr"], "cartesian_positions_angstrom": [[-3.118, 8.264, -16.392], [-2.146, 3.789, -16.332], [2.503, 4.21, -16.299], [-4.512, 5.607, -16.028], [-7.091, 7.049, -15.834], [0.216, 6.082, -15.972], [-2.167, 6.455, -14.635], [-0.117, 3.596, -14.556], [-6.482, 4.509, -14.412], [-4.955, 8.11, -14.132], [2.624, 5.844, -14.159], [-3.529, 3.043, -14.076], [0.166, 6.022, -13.204], [0.856, 1.302, -13.062], [-4.316, 5.516, -13.167], [-2.047, 8.204, -12.446], [-1.398, 2.417, -12.294], [-4.129, 9.824, -12.107], [-1.986, 5.026, -11.862], [1.224, 3.77, -11.751], [-6.12, 7.158, -10.234], [-4.107, 5.718, -10.23], [-2.033, 7.264, -10.099], [0.024, 5.72, -10.044], [-1.904, 1.386, -10.065], [-3.97, 11.196, -10.002], [-3.995, 4.342, -8.117], [-6.058, 8.439, -8.068], [0.021, 4.287, -8.024], [-1.995, 2.865, -8.056], [-1.976, 8.563, -8.007], [-4.048, 9.859, -7.978], [-2.007, 7.095, -6.02], [-6.02, 7.095, -6.02], [2.007, 7.095, -6.02], [-4.013, 5.676, -6.02], [-8.027, 5.676, -6.02], [0.0, 5.676, -6.02], [-4.013, 4.257, -4.013], [-4.013, 9.932, -4.013], [0.0, 4.257, -4.013], [-2.007, 8.514, -4.013], [-6.02, 8.514, -4.013], [-2.007, 2.838, -4.013], [-2.007, 7.095, -2.007], [-6.02, 7.095, -2.007], [2.007, 7.095, -2.007], [-4.013, 5.676, -2.007], [-8.027, 5.676, -2.007], [0.0, 5.676, -2.007], [-4.013, 4.257, 0.0], [-4.013, 9.932, 0.0], [0.0, 4.257, 0.0], [-2.007, 8.514, 0.0], [-6.02, 8.514, 0.0], [-2.007, 2.838, 0.0], [-2.007, 7.095, 2.007], [-6.02, 7.095, 2.007], [2.007, 7.095, 2.007], [-4.013, 5.676, 2.007], [-8.027, 5.676, 2.007], [0.0, 5.676, 2.007], [-4.013, 4.257, 4.013], [-4.013, 9.932, 4.013], [0.0, 4.257, 4.013], [-2.007, 8.514, 4.013], [-6.02, 8.514, 4.013], [-2.007, 2.838, 4.013], [-2.007, 7.095, 6.02], [-6.02, 7.095, 6.02], [2.007, 7.095, 6.02], [-4.013, 5.676, 6.02], [-8.027, 5.676, 6.02], [0.0, 5.676, 6.02], [-1.894, 3.077, 7.834], [-5.228, 9.284, 7.468], [0.458, 4.316, 8.079], [-1.295, 8.086, 8.253], [0.806, 6.796, 8.9], [-3.932, 4.467, 8.159], [3.704, 4.19, 9.816], [1.344, 0.503, 9.583], [-0.89, 2.292, 10.248], [-3.01, 7.802, 10.107], [-0.625, 7.386, 10.874], [1.197, 4.974, 10.893], [-4.262, 5.644, 10.423], [1.652, 2.37, 11.293], [-1.508, 4.825, 11.235], [3.456, 5.869, 12.242], [1.343, 7.339, 12.463], [-1.968, 8.938, 12.336], [-4.557, 8.91, 13.077], [-3.473, 4.166, 12.963], [-0.325, 2.99, 13.296], [-6.034, 5.939, 12.975], [-1.169, 6.416, 13.453], [1.381, 5.061, 13.807], [3.681, 5.637, 14.925], [-3.834, 6.438, 14.779], [0.911, 7.573, 15.017], [-1.985, 8.945, 14.896], [1.609, 2.276, 15.111], [-1.614, 4.436, 15.277], [-1.603, 6.834, 16.687], [1.038, 4.908, 16.516], [-4.232, 8.747, 16.552], [-3.739, 3.984, 16.677], [-0.857, 2.108, 16.635], [-6.195, 5.791, 16.605], [-3.944, 6.376, 18.69], [-1.247, 4.453, 18.637], [1.458, 2.589, 18.61], [-1.984, 9.15, 18.697], [0.766, 7.264, 18.604], [3.411, 5.395, 18.566], [-6.364, 5.883, 20.255], [-3.624, 3.934, 20.287], [-0.88, 2.037, 20.194], [-4.33, 8.841, 20.368], [-1.52, 6.796, 20.333], [1.154, 4.968, 20.368], [-3.992, 6.334, 21.882], [-1.252, 4.378, 21.936], [1.38, 2.553, 22.02], [-1.934, 9.221, 21.974], [0.797, 7.326, 21.98], [3.49, 5.49, 22.052], [-6.159, 5.943, 24.184], [-3.605, 4.026, 23.971], [-0.982, 2.097, 24.265], [-4.237, 8.682, 23.898], [-1.682, 6.726, 23.832], [1.12, 5.001, 23.861]]}, "structure_relaxed_in_r2scan": {"lattice_angstrom": [[4.013, 5.676, 0.0], [-8.027, 5.676, 0.0], [3.564, -0.901, 41.642]], "species": ["Pd", "Pd", "Pd", "Pd", "Pd", "Pd", "Zr", "Zr", "Zr", "Zr", "Zr", "Zr", "Ge", "Ge", "Ge", "Ge", "Ge", "Ge", "Zr", "Zr", "Ge", "Ge", "Ge", "Ge", "Ge", "Ge", "Ge", "Ge", "Ge", "Ge", "Ge", "Ge", "Ge", "Ge", "Ge", "Ge", "Ge", "Ge", "Ge", "Ge", "Ge", "Ge", "Ge", "Ge", "Ge", "Ge", "Ge", "Ge", "Ge", "Ge", "Ge", "Ge", "Ge", "Ge", "Ge", "Ge", "Ge", "Ge", "Ge", "Ge", "Ge", "Ge", "Ge", "Ge", "Ge", "Ge", "Ge", "Ge", "Ge", "Ge", "Ge", "Ge", "Ge", "Ge", "Ge", "Ge", "Ge", "Ge", "Ge", "Ge", "Ge", "Ge", "Zr", "Ge", "Pd", "Zr", "Ge", "Ge", "Ge", "Ge", "Ge", "Ge", "Zr", "Zr", "Zr", "Zr", "Zr", "Ge", "Pd", "Pd", "Pd", "Pd", "Pd", "Pd", "Zr", "Zr", "Zr", "Zr", "Zr", "Zr", "Zr", "Zr", "Zr", "Zr", "Zr", "Zr", "Pd", "Pd", "Pd", "Pd", "Pd", "Pd", "Zr", "Zr", "Zr", "Zr", "Zr", "Zr", "Zr", "Zr", "Zr", "Zr", "Zr", "Zr"], "cartesian_positions_angstrom": [[-3.119, 8.22, -16.345], [-2.168, 3.82, -16.304], [2.497, 4.202, -16.298], [-4.554, 5.552, -16.074], [-6.986, 7.146, -15.84], [0.14, 6.039, -15.993], [-2.215, 6.373, -14.574], [-0.204, 3.499, -14.467], [-6.468, 4.553, -14.38], [-4.881, 8.153, -14.028], [2.643, 5.82, -14.144], [-3.556, 3.003, -14.05], [0.164, 5.963, -13.236], [0.935, 1.26, -13.067], [-4.316, 5.46, -13.028], [-2.068, 8.183, -12.45], [-1.473, 2.345, -12.268], [-4.122, 9.904, -12.068], [-1.948, 4.92, -11.81], [1.244, 3.786, -11.714], [-6.127, 7.189, -10.184], [-4.1, 5.787, -10.224], [-2.011, 7.274, -10.105], [0.026, 5.743, -10.035], [-1.892, 1.38, -10.015], [-3.954, 11.21, -9.945], [-4.0, 4.336, -8.131], [-6.057, 8.458, -8.038], [0.017, 4.291, -8.012], [-1.993, 2.874, -8.041], [-1.981, 8.557, -8.006], [-4.045, 9.856, -7.959], [-2.007, 7.095, -6.02], [-6.02, 7.095, -6.02], [2.007, 7.095, -6.02], [-4.013, 5.676, -6.02], [-8.027, 5.676, -6.02], [0.0, 5.676, -6.02], [-4.013, 4.257, -4.013], [-4.013, 9.932, -4.013], [0.0, 4.257, -4.013], [-2.007, 8.514, -4.013], [-6.02, 8.514, -4.013], [-2.007, 2.838, -4.013], [-2.007, 7.095, -2.007], [-6.02, 7.095, -2.007], [2.007, 7.095, -2.007], [-4.013, 5.676, -2.007], [-8.027, 5.676, -2.007], [0.0, 5.676, -2.007], [-4.013, 4.257, 0.0], [-4.013, 9.932, 0.0], [0.0, 4.257, 0.0], [-2.007, 8.514, 0.0], [-6.02, 8.514, 0.0], [-2.007, 2.838, 0.0], [-2.007, 7.095, 2.007], [-6.02, 7.095, 2.007], [2.007, 7.095, 2.007], [-4.013, 5.676, 2.007], [-8.027, 5.676, 2.007], [0.0, 5.676, 2.007], [-4.013, 4.257, 4.013], [-4.013, 9.932, 4.013], [0.0, 4.257, 4.013], [-2.007, 8.514, 4.013], [-6.02, 8.514, 4.013], [-2.007, 2.838, 4.013], [-2.007, 7.095, 6.02], [-6.02, 7.095, 6.02], [2.007, 7.095, 6.02], [-4.013, 5.676, 6.02], [-8.027, 5.676, 6.02], [0.0, 5.676, 6.02], [-1.952, 3.104, 7.81], [-5.309, 9.196, 7.484], [0.421, 4.331, 8.113], [-1.323, 8.089, 8.244], [0.79, 6.846, 8.933], [-4.01, 4.477, 8.145], [3.673, 3.995, 9.789], [1.237, 0.42, 9.612], [-0.837, 2.367, 10.175], [-3.021, 7.669, 10.164], [-0.667, 7.418, 10.902], [1.244, 5.02, 10.852], [-4.298, 5.531, 10.42], [1.678, 2.41, 11.256], [-1.441, 4.864, 11.246], [3.511, 5.94, 12.157], [1.39, 7.412, 12.415], [-1.994, 8.93, 12.468], [-4.603, 8.996, 13.101], [-3.453, 4.213, 12.912], [-0.254, 3.036, 13.301], [-5.979, 5.96, 12.903], [-1.082, 6.414, 13.472], [1.409, 5.136, 13.743], [3.693, 5.686, 14.925], [-3.826, 6.41, 14.829], [0.964, 7.576, 15.035], [-1.963, 8.962, 15.016], [1.638, 2.237, 15.116], [-1.601, 4.443, 15.268], [-1.585, 6.815, 16.673], [1.064, 4.89, 16.448], [-4.232, 8.73, 16.544], [-3.694, 3.981, 16.68], [-0.84, 2.103, 16.632], [-6.19, 5.789, 16.611], [-3.913, 6.369, 18.656], [-1.209, 4.452, 18.604], [1.469, 2.596, 18.589], [-1.964, 9.132, 18.643], [0.777, 7.227, 18.557], [3.416, 5.366, 18.54], [-6.351, 5.86, 20.183], [-3.599, 3.902, 20.219], [-0.907, 2.0, 20.162], [-4.28, 8.827, 20.34], [-1.495, 6.825, 20.281], [1.216, 5.001, 20.375], [-3.98, 6.327, 21.818], [-1.246, 4.38, 21.881], [1.385, 2.529, 21.972], [-1.908, 9.258, 21.942], [0.824, 7.359, 21.93], [3.526, 5.482, 22.034], [-6.166, 5.959, 24.151], [-3.586, 4.053, 23.936], [-0.972, 2.1, 24.192], [-4.23, 8.641, 23.876], [-1.629, 6.771, 23.744], [1.13, 5.002, 23.798]]}}, {"contact_face": "(101)", "contact_strains_percent": [0.4, -3.7], "area_angstrom2": 91.1, "formula": "Ge101Pd21Zr42", "electron_barrier_eV": 0.48, "hole_barrier_eV": 0.17, "interface_energy_J_per_m2": -0.11, "depth_of_the_deepest_atom_whose_bonding_differs_from_the_bulks_angstrom": 4.1, "k_mesh": [4, 4, 1], "largest_force_eV_per_angstrom": 0.062, "relaxation_settled": true, "thickest_mixed_layer_angstrom": 3.1, "contact_atoms": 63, "contact_atoms_over_3.6_angstrom_from_the_semiconductors": 27, "structure_from_the_learned_potential": {"lattice_angstrom": [[8.027, 5.676, 0.0], [-8.027, 5.676, 0.0], [-1.87, 3.195, 38.051]], "species": ["Zr", "Zr", "Zr", "Zr", "Zr", "Zr", "Zr", "Zr", "Zr", "Zr", "Pd", "Pd", "Pd", "Pd", "Pd", "Ge", "Ge", "Zr", "Zr", "Ge", "Ge", "Ge", "Ge", "Ge", "Zr", "Pd", "Ge", "Zr", "Zr", "Ge", "Ge", "Ge", "Ge", "Ge", "Ge", "Ge", "Ge", "Ge", "Ge", "Ge", "Ge", "Ge", "Ge", "Ge", "Ge", "Ge", "Ge", "Ge", "Ge", "Ge", "Ge", "Ge", "Ge", "Ge", "Ge", "Ge", "Ge", "Ge", "Ge", "Ge", "Ge", "Ge", "Ge", "Ge", "Ge", "Ge", "Ge", "Ge", "Ge", "Ge", "Ge", "Ge", "Ge", "Ge", "Ge", "Ge", "Ge", "Ge", "Ge", "Ge", "Ge", "Ge", "Ge", "Ge", "Ge", "Ge", "Ge", "Ge", "Ge", "Ge", "Ge", "Ge", "Ge", "Ge", "Ge", "Ge", "Ge", "Ge", "Ge", "Ge", "Ge", "Ge", "Ge", "Ge", "Ge", "Ge", "Ge", "Ge", "Ge", "Ge", "Ge", "Ge", "Ge", "Ge", "Zr", "Zr", "Ge", "Ge", "Ge", "Zr", "Zr", "Ge", "Zr", "Zr", "Ge", "Ge", "Zr", "Ge", "Ge", "Pd", "Pd", "Pd", "Pd", "Pd", "Zr", "Zr", "Zr", "Zr", "Zr", "Zr", "Zr", "Zr", "Zr", "Zr", "Pd", "Pd", "Pd", "Pd", "Pd", "Zr", "Zr", "Zr", "Zr", "Zr", "Zr", "Zr", "Zr", "Zr", "Zr", "Pd", "Pd", "Pd", "Pd", "Pd"], "cartesian_positions_angstrom": [[0.103, 7.149, -16.394], [1.694, 1.46, -16.203], [-1.392, 1.464, -16.153], [3.437, 7.01, -16.245], [-3.139, 7.088, -16.231], [3.385, 3.842, -14.946], [-3.09, 3.746, -14.876], [1.782, 9.214, -14.792], [0.092, 3.813, -14.71], [-1.435, 9.214, -14.472], [1.591, 6.201, -14.436], [-1.428, 6.189, -14.375], [-4.809, 5.865, -14.284], [5.233, 5.93, -14.201], [0.106, 0.352, -14.007], [1.844, 2.144, -13.405], [-1.605, 2.155, -13.045], [3.467, 7.079, -12.49], [-3.323, 7.119, -12.348], [0.567, 9.715, -12.38], [1.858, 4.666, -12.471], [4.515, 4.312, -12.362], [-4.344, 4.164, -12.247], [-1.721, 4.661, -12.352], [0.108, 6.844, -12.134], [-6.188, 6.064, -11.636], [-1.453, 8.972, -11.246], [6.694, 5.982, -11.04], [0.135, 3.147, -10.971], [2.838, 2.748, -10.765], [-4.289, 5.569, -10.046], [2.088, 7.271, -10.055], [4.215, 5.888, -9.92], [-1.964, 6.94, -9.806], [0.175, 5.672, -9.701], [0.926, 0.738, -9.401], [-2.03, 2.537, -8.374], [1.94, 2.725, -8.096], [1.976, 8.596, -8.01], [-2.01, 8.592, -7.971], [3.953, 4.266, -8.063], [-3.947, 4.167, -8.027], [-0.009, 10.097, -8.127], [-0.089, 4.087, -7.891], [2.007, 7.095, -6.02], [-2.007, 7.095, -6.02], [6.02, 7.095, -6.02], [-6.02, 7.095, -6.02], [-4.013, 5.676, -6.02], [0.0, 0.0, -6.02], [0.0, 5.676, -6.02], [4.013, 5.676, -6.02], [-4.013, 4.257, -4.013], [0.0, 9.932, -4.013], [0.0, 4.257, -4.013], [4.013, 4.257, -4.013], [-2.007, 8.514, -4.013], [2.007, 2.838, -4.013], [2.007, 8.514, -4.013], [-2.007, 2.838, -4.013], [-2.007, 7.095, -2.007], [-6.02, 7.095, -2.007], [2.007, 7.095, -2.007], [6.02, 7.095, -2.007], [-8.027, 5.676, -2.007], [4.013, 5.676, -2.007], [-4.013, 5.676, -2.007], [0.0, 5.676, -2.007], [0.0, 9.932, 0.0], [4.013, 4.257, 0.0], [-4.013, 4.257, 0.0], [0.0, 4.257, 0.0], [2.007, 2.838, 0.0], [-2.007, 2.838, 0.0], [-2.007, 8.514, 0.0], [2.007, 8.514, 0.0], [-6.02, 7.095, 2.007], [6.02, 7.095, 2.007], [-2.007, 7.095, 2.007], [2.007, 7.095, 2.007], [4.013, 5.676, 2.007], [0.0, 5.676, 2.007], [-8.027, 5.676, 2.007], [-4.013, 5.676, 2.007], [4.013, 4.257, 4.013], [0.0, 4.257, 4.013], [0.0, 9.932, 4.013], [-4.013, 4.257, 4.013], [-2.007, 2.838, 4.013], [2.007, 8.514, 4.013], [2.007, 2.838, 4.013], [-2.007, 8.514, 4.013], [6.02, 7.095, 6.02], [2.007, 7.095, 6.02], [-6.02, 7.095, 6.02], [-2.007, 7.095, 6.02], [0.0, 5.676, 6.02], [-4.013, 5.676, 6.02], [4.013, 5.676, 6.02], [0.0, 0.0, 6.02], [2.046, 8.563, 7.943], [3.929, 4.154, 7.978], [-0.018, 9.941, 7.989], [-2.018, 8.543, 7.969], [0.068, 4.177, 7.953], [-3.941, 4.373, 8.115], [-1.98, 2.751, 8.162], [1.98, 2.584, 8.289], [2.018, 6.915, 9.76], [0.249, 0.176, 9.815], [-1.968, 7.076, 9.902], [3.852, 5.28, 10.112], [0.002, 5.526, 10.085], [-4.19, 5.805, 10.25], [-3.832, 2.771, 10.416], [-0.286, 2.701, 10.558], [1.611, 9.829, 10.97], [5.978, 6.333, 11.165], [-1.59, 8.547, 11.923], [0.976, 7.408, 12.269], [-1.713, 5.617, 12.304], [1.654, 2.136, 12.523], [4.334, 4.728, 12.75], [-0.142, 10.76, 12.808], [-3.773, 7.62, 12.847], [-2.023, 2.923, 12.833], [-4.719, 4.842, 12.919], [3.544, 7.815, 13.038], [1.442, 4.648, 13.487], [6.013, 6.276, 14.508], [-6.397, 6.253, 14.607], [-0.209, 6.215, 14.629], [3.04, 6.195, 14.764], [-3.209, 6.148, 14.805], [-1.712, 8.554, 14.892], [-0.174, 2.841, 14.984], [1.527, 8.649, 15.195], [3.054, 2.912, 15.264], [-3.326, 2.968, 15.438], [-0.158, 10.897, 16.392], [4.686, 5.154, 16.581], [1.406, 5.141, 16.636], [-4.936, 5.25, 16.715], [-1.695, 5.156, 16.746], [1.353, 1.827, 17.241], [-3.238, 7.534, 17.294], [-1.674, 1.768, 17.304], [-0.146, 7.526, 17.19], [3.016, 7.412, 17.394], [1.448, 9.308, 18.718], [-3.35, 3.611, 18.854], [-1.706, 9.332, 18.659], [-0.143, 3.595, 18.852], [3.079, 3.601, 18.747], [1.471, 6.213, 19.695], [4.68, 6.191, 19.616], [-1.746, 6.212, 19.675], [-0.112, 0.514, 19.612], [-4.942, 6.186, 19.725], [1.362, 2.348, 21.116], [-3.334, 8.049, 21.109], [-1.737, 2.228, 21.306], [-0.214, 8.056, 21.066], [3.324, 7.955, 21.233]]}, "structure_relaxed_in_r2scan": {"lattice_angstrom": [[8.027, 5.676, 0.0], [-8.027, 5.676, 0.0], [-1.866, 3.083, 38.048]], "species": ["Zr", "Zr", "Zr", "Zr", "Zr", "Zr", "Zr", "Zr", "Zr", "Zr", "Pd", "Pd", "Pd", "Pd", "Pd", "Ge", "Ge", "Zr", "Zr", "Ge", "Ge", "Ge", "Ge", "Ge", "Zr", "Pd", "Ge", "Zr", "Zr", "Ge", "Ge", "Ge", "Ge", "Ge", "Ge", "Ge", "Ge", "Ge", "Ge", "Ge", "Ge", "Ge", "Ge", "Ge", "Ge", "Ge", "Ge", "Ge", "Ge", "Ge", "Ge", "Ge", "Ge", "Ge", "Ge", "Ge", "Ge", "Ge", "Ge", "Ge", "Ge", "Ge", "Ge", "Ge", "Ge", "Ge", "Ge", "Ge", "Ge", "Ge", "Ge", "Ge", "Ge", "Ge", "Ge", "Ge", "Ge", "Ge", "Ge", "Ge", "Ge", "Ge", "Ge", "Ge", "Ge", "Ge", "Ge", "Ge", "Ge", "Ge", "Ge", "Ge", "Ge", "Ge", "Ge", "Ge", "Ge", "Ge", "Ge", "Ge", "Ge", "Ge", "Ge", "Ge", "Ge", "Ge", "Ge", "Ge", "Ge", "Ge", "Ge", "Ge", "Ge", "Ge", "Zr", "Zr", "Ge", "Ge", "Ge", "Zr", "Zr", "Ge", "Zr", "Zr", "Ge", "Ge", "Zr", "Ge", "Ge", "Pd", "Pd", "Pd", "Pd", "Pd", "Zr", "Zr", "Zr", "Zr", "Zr", "Zr", "Zr", "Zr", "Zr", "Zr", "Pd", "Pd", "Pd", "Pd", "Pd", "Zr", "Zr", "Zr", "Zr", "Zr", "Zr", "Zr", "Zr", "Zr", "Zr", "Pd", "Pd", "Pd", "Pd", "Pd"], "cartesian_positions_angstrom": [[0.08, 7.089, -16.484], [1.692, 1.449, -16.214], [-1.409, 1.458, -16.163], [3.411, 6.98, -16.286], [-3.149, 7.069, -16.24], [3.377, 3.848, -14.883], [-3.122, 3.701, -14.825], [1.738, 9.15, -14.806], [0.072, 3.777, -14.648], [-1.457, 9.201, -14.457], [1.542, 6.236, -14.441], [-1.402, 6.223, -14.369], [-4.894, 5.816, -14.25], [5.245, 5.952, -14.171], [0.098, 0.391, -13.988], [1.854, 2.135, -13.374], [-1.621, 2.141, -12.969], [3.473, 7.074, -12.452], [-3.334, 7.104, -12.391], [0.584, 9.755, -12.393], [1.816, 4.681, -12.483], [4.482, 4.324, -12.32], [-4.274, 4.162, -12.181], [-1.682, 4.667, -12.357], [0.1, 6.874, -12.131], [-6.202, 6.083, -11.6], [-1.458, 8.99, -11.264], [6.685, 5.998, -10.943], [0.116, 3.146, -10.898], [2.832, 2.753, -10.742], [-4.3, 5.561, -10.021], [2.079, 7.261, -10.045], [4.203, 5.901, -9.898], [-1.973, 6.947, -9.849], [0.175, 5.681, -9.7], [0.946, 0.695, -9.35], [-2.009, 2.501, -8.39], [1.949, 2.731, -8.106], [1.998, 8.586, -8.0], [-2.029, 8.568, -7.992], [3.946, 4.267, -8.056], [-3.912, 4.158, -8.012], [-0.009, 10.053, -8.102], [-0.1, 4.087, -7.887], [2.007, 7.095, -6.02], [-2.007, 7.095, -6.02], [6.02, 7.095, -6.02], [-6.02, 7.095, -6.02], [-4.013, 5.676, -6.02], [0.0, 0.0, -6.02], [0.0, 5.676, -6.02], [4.013, 5.676, -6.02], [-4.013, 4.257, -4.013], [0.0, 9.932, -4.013], [0.0, 4.257, -4.013], [4.013, 4.257, -4.013], [-2.007, 8.514, -4.013], [2.007, 2.838, -4.013], [2.007, 8.514, -4.013], [-2.007, 2.838, -4.013], [-2.007, 7.095, -2.007], [-6.02, 7.095, -2.007], [2.007, 7.095, -2.007], [6.02, 7.095, -2.007], [-8.027, 5.676, -2.007], [4.013, 5.676, -2.007], [-4.013, 5.676, -2.007], [0.0, 5.676, -2.007], [0.0, 9.932, 0.0], [4.013, 4.257, 0.0], [-4.013, 4.257, 0.0], [0.0, 4.257, 0.0], [2.007, 2.838, 0.0], [-2.007, 2.838, 0.0], [-2.007, 8.514, 0.0], [2.007, 8.514, 0.0], [-6.02, 7.095, 2.007], [6.02, 7.095, 2.007], [-2.007, 7.095, 2.007], [2.007, 7.095, 2.007], [4.013, 5.676, 2.007], [0.0, 5.676, 2.007], [-8.027, 5.676, 2.007], [-4.013, 5.676, 2.007], [4.013, 4.257, 4.013], [0.0, 4.257, 4.013], [0.0, 9.932, 4.013], [-4.013, 4.257, 4.013], [-2.007, 2.838, 4.013], [2.007, 8.514, 4.013], [2.007, 2.838, 4.013], [-2.007, 8.514, 4.013], [6.02, 7.095, 6.02], [2.007, 7.095, 6.02], [-6.02, 7.095, 6.02], [-2.007, 7.095, 6.02], [0.0, 5.676, 6.02], [-4.013, 5.676, 6.02], [4.013, 5.676, 6.02], [0.0, 0.0, 6.02], [2.046, 8.567, 7.954], [3.916, 4.165, 7.97], [-0.022, 9.942, 7.99], [-2.032, 8.563, 7.941], [0.078, 4.164, 7.95], [-3.939, 4.375, 8.094], [-1.996, 2.763, 8.149], [2.0, 2.552, 8.288], [2.029, 6.904, 9.768], [0.17, 0.219, 9.782], [-1.984, 7.172, 9.92], [3.8, 5.241, 10.114], [-0.04, 5.585, 10.072], [-4.039, 5.752, 10.335], [-3.836, 2.78, 10.388], [-0.29, 2.777, 10.522], [1.626, 9.972, 10.949], [5.948, 6.344, 11.134], [-1.601, 8.621, 11.924], [0.972, 7.49, 12.253], [-1.667, 5.619, 12.341], [1.645, 2.154, 12.52], [4.338, 4.749, 12.748], [-0.167, 10.867, 12.817], [-3.755, 7.639, 12.879], [-1.997, 2.909, 12.817], [-4.731, 4.886, 12.935], [3.55, 7.872, 13.017], [1.388, 4.628, 13.506], [5.965, 6.287, 14.514], [-6.382, 6.287, 14.621], [-0.157, 6.253, 14.626], [2.979, 6.208, 14.688], [-3.183, 6.128, 14.806], [-1.709, 8.591, 14.895], [-0.198, 2.884, 15.042], [1.523, 8.737, 15.171], [3.042, 2.957, 15.257], [-3.297, 3.04, 15.414], [-0.166, 10.934, 16.419], [4.651, 5.201, 16.585], [1.407, 5.196, 16.689], [-4.928, 5.299, 16.758], [-1.678, 5.22, 16.794], [1.377, 1.838, 17.223], [-3.276, 7.597, 17.212], [-1.718, 1.761, 17.28], [-0.151, 7.607, 17.112], [3.021, 7.494, 17.292], [1.43, 9.281, 18.717], [-3.369, 3.565, 18.879], [-1.719, 9.315, 18.639], [-0.13, 3.562, 18.848], [3.085, 3.584, 18.777], [1.456, 6.208, 19.69], [4.66, 6.193, 19.616], [-1.754, 6.158, 19.687], [-0.099, 0.505, 19.598], [-4.938, 6.165, 19.73], [1.367, 2.212, 21.191], [-3.342, 7.874, 21.204], [-1.751, 2.122, 21.353], [-0.238, 7.878, 21.167], [3.316, 7.826, 21.315]]}}], "notes_on_the_results": {"notes": ["in all of its cells the two crystals have mixed, so the interface isn't abrupt: the barrier there is that of the mixed layer found, and not of the contact's own crystal and face, and the interface energy includes the heat of that reaction, as far as this thin cell and short search let it go"]}, "run_times": ["structure search with the learned potential PET-MAD, 3 runs (134 to 174 atoms): 394 to 874 s each on 16 vCPUs (AMD EPYC, Intel Xeon).", "r²SCAN relaxation in our DFT code, 3 runs (134 to 174 atoms): 220 to 551 s each on 16 vCPUs (AMD EPYC).", "r²SCAN single point in our DFT code (174 atoms): 556 s on 60 vCPUs (Intel Xeon).", "r²SCAN single point in our DFT code, 2 runs (134 to 164 atoms): 214 to 220 s each on 60 vCPUs (AMD EPYC, Intel Xeon)."]}